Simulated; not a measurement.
{"material": "amorphous Ga₅₇In₄₃ oxide", "nominal_atomic_percent": {"Ga": 22.8, "In": 17.2, "O": 60.0}, "how_its_cells_were_made": "The learned potential PET-MAD-S 1.6 cooled 6 melts of about 100 atoms (starting temperature 3200 to 3700 K) at 71 to 81 K/ps, with its pressure corrected to DFT's, to 45% of their starting temperature, and then to 300 K in a few ps. VASP, in r²SCAN+rVV10 without spin, then relaxed each glass's atoms and volume at 0 K. Springs kept the hot anions from pairing. So fast a quench leaves more disorder than a real glass has, and the composition may really crystallise or unmix.", "cell": "Number 1 of 6. One cell's values scatter about the glass's.", "atoms_in_the_cell": {"Ga": 23, "In": 17, "O": 60}, "structure": {"method": "A learned potential's quench, last relaxed in r²SCAN+rVV10 by our DFT code.", "cubic_cell_side_angstrom": 10.776, "positions_angstrom": {"Ga": [[7.35, 0.63, 9.0], [8.79, 9.62, 3.6], [4.84, 8.08, 4.98], [4.62, 6.75, 2.11], [6.22, 2.15, 3.59], [2.5, 1.29, 2.81], [2.9, 8.1, 8.84], [4.52, 0.29, 5.6], [3.13, 9.61, 0.81], [6.16, 3.46, 9.34], [5.7, 10.22, 2.54], [10.34, 4.75, 6.16], [1.04, 0.03, 9.15], [0.75, 5.97, 8.59], [2.17, 6.62, 5.82], [9.62, 10.71, 6.53], [5.7, 8.99, 7.85], [4.85, 5.01, 4.61], [8.49, 0.94, 1.41], [9.88, 7.69, 5.86], [1.83, 9.79, 6.28], [10.25, 9.08, 0.81], [7.59, 7.59, 1.7]], "In": [[10.23, 6.26, 3.03], [1.68, 8.6, 3.47], [4.28, 3.36, 1.5], [1.95, 6.42, 0.81], [6.89, 6.01, 6.86], [3.36, 4.54, 7.59], [9.7, 2.61, 8.53], [8.76, 5.36, 9.41], [5.55, 6.31, 10.02], [8.87, 8.48, 9.05], [1.54, 2.14, 6.23], [9.76, 2.31, 4.16], [4.05, 1.23, 9.02], [1.65, 4.29, 3.73], [0.75, 3.39, 0.3], [7.08, 2.62, 6.45], [8.03, 4.01, 1.47]], "O": [[10.3, 4.51, 4.26], [4.66, 10.43, 7.36], [7.19, 8.96, 2.88], [0.54, 9.13, 5.17], [10.39, 4.58, 8.06], [9.34, 7.91, 4.08], [0.41, 7.86, 1.82], [1.63, 5.01, 9.99], [7.79, 2.7, 4.53], [4.89, 9.97, 0.97], [8.85, 6.06, 6.18], [3.7, 4.28, 3.43], [6.13, 4.46, 5.77], [2.33, 8.2, 10.56], [7.37, 6.82, 8.77], [2.71, 0.08, 10.09], [4.7, 7.95, 8.98], [1.49, 6.5, 4.06], [6.04, 1.79, 8.34], [0.53, 0.42, 7.18], [2.07, 10.34, 2.25], [8.06, 1.36, 10.48], [0.46, 6.62, 6.57], [4.0, 5.52, 0.84], [1.68, 4.3, 6.02], [9.34, 2.45, 2.09], [0.81, 4.99, 1.87], [10.19, 2.75, 6.27], [2.47, 6.48, 8.01], [9.52, 3.84, 10.59], [5.04, 9.8, 4.3], [9.61, 10.35, 2.05], [3.06, 2.5, 7.68], [2.7, 0.45, 5.48], [10.44, 9.84, 9.92], [9.23, 8.97, 7.03], [7.08, 9.64, 8.87], [1.89, 9.34, 8.03], [8.43, 5.98, 2.04], [0.53, 1.83, 9.56], [6.93, 4.68, 10.56], [7.0, 0.78, 2.55], [7.79, 3.74, 8.15], [2.27, 2.6, 1.48], [1.23, 2.15, 4.0], [3.2, 7.88, 2.18], [5.52, 1.75, 5.32], [8.6, 8.36, 0.38], [5.3, 6.68, 3.83], [5.97, 7.27, 1.01], [8.51, 1.05, 7.58], [3.85, 5.82, 5.95], [4.77, 2.71, 10.36], [6.19, 3.62, 2.43], [10.22, 6.91, 9.46], [4.37, 1.47, 2.85], [9.16, 0.21, 4.78], [3.03, 8.33, 5.48], [5.22, 4.89, 8.47], [6.04, 7.92, 6.37]]}}, "density": {"method": "The volume that VASP's r²SCAN+rVV10 gave after the learned potential's quench.", "known_error": "It was 4% from the measured density (root mean square) in 45 oxide glasses and dense films.", "g_per_cm3": 5.99}, "thermal_conductivity": {"method": "Calculated by the harmonic theory of Allen and Feldman, in r²SCAN+rVV10 without spin, by our plane-wave PAW DFT code. That relaxed the cell's atoms again at its volume, to 0.003 eV/Å, and found its force constants by perturbation theory, at 500 eV and Γ. They were interpolated to 4×4×4 wavevectors, with the long-ranged forces of the Born charges. A mode's diffusivity sums its couplings to the others by the heat flux, and we gave that sum's delta function a Gaussian's standard deviation of 1 meV, which is four spacings of the lower half of the modes. The modes have Bose–Einstein statistics, and the structure is frozen at every temperature. Anharmonicity, the long free paths of sound waves, any electrons' heat and a film's interfaces are left out.", "known_error": "It usually reads low, and it failed its check on films. For about 55 bulk oxide glasses at room temperature, it gave a median 0.8 of the measured value, and 0.65 to 1.1 for eight in ten. About a quarter of those were measured as diffusivities, which we multiplied by our own heat capacities. For 19 oxide and nitride films the median was 0.8 too, but that range was 0.5 to 1.6, and it predicted the changes between one laboratory's films no better than assuming none. In–Zn and In–Ga–Zn oxides read 0.45 to 0.75, and no oxide of Hf or Zr could be checked. Other temperatures are nearly unchecked, and the cold values can be much lower still, as Si₃N₄'s was at 100 K.", "at_300_k_w_per_m_k": 0.821, "along_x_y_and_z_at_300_k_w_per_m_k": [0.763, 0.858, 0.84], "by_temperature_w_per_m_k": {"100 K": 0.468, "150 K": 0.613, "200 K": 0.709, "250 K": 0.775, "300 K": 0.821, "400 K": 0.877, "500 K": 0.908, "600 K": 0.926}}, "dielectric_response": {"method": "Perturbation theory in r²SCAN+rVV10 by our DFT code, on a shifted 2×2×2 mesh, with the ions' part from the harmonic modes at Γ. One soft mode can dominate that part in a cell.", "known_error": "These weren't themselves checked against measurements. In 356 oxide cells both constants were a median 2% above those of a method in VASP, whose static constant erred by about 25% against measured oxides. That one was 1.6 to 1.8 times too high for five of nine films with much La or Zr, and only 0.4 to 0.6 of the four highest measured constants, those of Nb₂O₅, SrTa₂O₆, LaLuO₃ and a bismuth borate.", "electronic_dielectric_constant": 3.95, "static_dielectric_constant": 15.3, "mean_born_charges_e": {"Ga": 2.95, "In": 3.27, "O": -2.06}}, "run_times": ["r²SCAN+rVV10 relaxation, perturbation theory with a field and Allen–Feldman sums in our DFT code (100 atoms): 581 s on 16 vCPUs (AMD EPYC)."]}